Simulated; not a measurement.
{"formula": "CsScInTe3", "space_group": "P2_1/m", "property": "orbital make-up of the electronic states", "method": {"name": "r²SCAN+rVV10, with Löwdin's projections of the states", "program": "our DFT code", "known_error": "In our tests on 61 crystals, our DFT code and VASP agreed within 0.05 eV on a centre and 1 point on a share nine times in ten, but another choice of orbitals often changes a share by 10 to 60% of itself, and typically moves a centre by 0.1 eV, or by 0.3 for an early metal's d and 0.7 for a metal's p."}, "notes": ["Our DFT code projects the states on free atoms' orbitals, made orthogonal by Löwdin's method, and our own script averages over energy, so counts and shares are approximate.", "A shell's centre is the mean energy of the middle 80% of its filled states, over all its element's atoms, and its marks are the means around their 10% and 90% points. Its count includes its share of the bonds, so a formally empty shell has one too.", "Energies are from the Fermi level, and states are counted down to −17 eV. A shell may have gaps between its marks, so its centre is a mean and needn't be a level. Weight in a distant band can pull a mark far out, and the centre too.", "Densities of states are of both spins, and are converged to about 5%, except beside narrow peaks and in dips. Those at the Fermi level are averaged over about 0.1 eV, so beside a steep edge they take in its tail.", "The empty d shell of Cs isn't projected on, though those of Ca, Sr and Ba are. So the other atoms' figures take in part of that weight, and can read up to about a fifth higher than they would beside one of those three.", "The rest of the states lies in shells that aren't named, such as most elements' outer s, or in no orbital, as between the atoms. Most metals' empty p shells aren't projected on, so their neighbours' counts and shares take in part of that weight.", "The d shell of Sc is wide enough to take in part of the neighbours' states, so its weight in the filled states and at the Fermi level can be too high.", "These states are calculated without spin–orbit coupling, which would split Cs 5p, In 5p and Te 5p."], "values": {"filled_shells": {"Cs 5p": {"electrons_per_atom": 6.0, "centre_eV": -8.9, "lower_mark_eV": -9.3, "upper_mark_eV": -8.7}, "Sc 3d": {"electrons_per_atom": 1.7, "centre_eV": -1.98, "lower_mark_eV": null, "upper_mark_eV": -0.9}, "In 5s": {"electrons_per_atom": 1.2, "centre_eV": -4.99, "lower_mark_eV": -9.1, "upper_mark_eV": -1.0}, "In 5p": {"electrons_per_atom": 1.8, "centre_eV": null, "lower_mark_eV": null, "upper_mark_eV": -0.8}, "Te 5s": {"electrons_per_atom": 1.8, "centre_eV": -10.6, "lower_mark_eV": -11.3, "upper_mark_eV": -8.3}, "Te 5p": {"electrons_per_atom": 4.6, "centre_eV": -2.01, "lower_mark_eV": -3.7, "upper_mark_eV": -0.7}}, "states_at_the_fermi_level_per_eV_per_atom": 0.31, "mean_states_per_eV_per_atom_in_ranges_from_the_fermi_level": {"−1.5 to 0 eV": 0.63, "−0.3 to 0 eV": 0.39, "0 to 0.3 eV": 0.2, "0 to 1.5 eV": 0.095}, "shares_at_the_fermi_level_percent": {"Te 5p": 74, "In 5p": 9, "In 5s": 9, "Sc 3d": 4, "Te 5s": 1, "the rest": 3}, "states_at_the_fermi_level_per_eV_per_atom_of_its_element": {"Sc 3d": 0.077, "In 5s": 0.16, "In 5p": 0.17, "Te 5s": 0.003, "Te 5p": 0.46}}, "structure": {"cell": {"a": 9.664, "b": 4.153, "c": 11.742, "beta": 110.95}, "sites": [["Cs", "2e", 0.2229, 0.25, 0.2782], ["Sc", "2e", 0.6327, 0.25, 0.1505], ["In", "2e", 0.1219, 0.25, 0.5739], ["Te", "2e", 0.1385, 0.25, 0.8196], ["Te", "2e", 0.5921, 0.25, 0.8938], ["Te", "2e", 0.6598, 0.25, 0.4113]], "relaxed_in": "r²SCAN+rVV10", "starting_structure": "a calculated one from the Alexandria database"}, "ground_state": {"method": "r²SCAN+rVV10", "program": "our DFT code", "energy_above_hull_meV_per_atom": 54, "magnetic_order": "none"}, "notes_on_the_results": {"notes": ["Part of In 5p lies far down, among the s bands, which pull its lower mark down to −10.8 eV, and can pull its centre too, which comes out at −3.80 eV, so neither is given as a value.", "Part of Sc 3d lies far down, among the s bands, which pull its lower mark down to −6.7 eV, so that isn't given as a value.", "Within 1.5 eV of the Fermi level the density of states, per eV and atom and averaged over about 0.1 eV, is highest (1.51) at the lower end of that range. Within 1.5 eV of the Fermi level it is lowest (0.045) at +0.95 eV.", "The remaining notes are on the crystal's structure and ground state.", "Spin–orbit coupling takes the ground state's density of states at the Fermi level from 0.31 to 0.23 per eV per atom."]}, "run_times": {"this_property": ["Our DFT code, r²SCAN+rVV10 single point with density of states (12 atoms, 144 k-points, 768-point k-mesh for the density of states): 1.8 min on 16 vCPUs (Intel Xeon)."]}}